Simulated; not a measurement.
{"material": "amorphous SiO₂/largely crystalline HfO₂ with an oxide layer of 50% Dy and 50% Ta", "family": "dipole layers between amorphous silica and largely crystalline hafnia", "design": {"dopant": "Ta", "codopant": "Dy", "share": 50}, "added_cations_1e14_per_cm2": {"Dy": 3.63, "Ta": 3.63}, "method": "Learned potentials made this structure. NEP89 quenched the two films, and PET-MAD relaxed them, and then, with every mass set to 25 u, melted the middle of the stack at 5000 K, held it at 3200 K for 4.5 ps, cooled it to 1400 K in 9 ps and then to 100 K, and relaxed it. r²SCAN in our DFT code at 500 eV (PAW, Γ point, dipole correction) then relaxed it for up to 12 steps, towards 0.12 eV/Å. Atoms tagged 0 stayed where the potentials put them, and those tagged 2 moved as one body. The undoped stacks' and crystalline oxides' values were calculated beforehand in our DFT code, with the same PAW files. A threshold shift is the vacuum step of a blank, which is the same stack with a layer of HfO₂, less this stack's. The learned potential is poor for open 4f shells, so it melted Y in place of Dy, and only the DFT relaxation tells the two apart. There Dy is trivalent, with its 4f electrons held in the core, so their levels are left out of the gap.", "check_against_measurements": "This method missed its check: for six elements, differences between mean shifts were 0.32 V off, where 0.25 was allowed and predicting no change gives 0.44. That supports a large change's direction, and not its size. The other quantities are unchecked. Measured with Dy alone, in other stacks: about −0.25 V from a 1 nm cap, of which an unknown share reached the interface (Van Elshocht et al., Journal of Vacuum Science and Technology B 27, 209, 2009).", "limits": "There is no silicon channel, gate metal or fixed charge, and the layer was put at the interface by hand. The potentials have no explicit long-range electrostatics. PET-MAD's energies favour large dipoles more than r²SCAN's do, so it probably exaggerates differences between layers. The slab's free faces can set its gap. The melt's height is fixed by an assumed volume for each oxide, which the added thickness mostly repeats.", "note": "This is one small glass. Its step scatters from glass to glass by 0.6 to 1.2 V, depending on the layer, so only the mean of many is a prediction. A state's shares are as our DFT code divides it among the atoms, and another division would give other shares.", "caution": "Some of these results are doubtful; see the notes after them.", "zero_of_the_shifts": "The blank only adds HfO₂ to HfO₂, which should shift nothing, yet its vacuum step lies 0.26 ± 0.05 V from that of the stack with no layer, for an unknown cause. So the zero of these shifts is unsure by about that much, and those from the blank were mostly more negative than the measured ones. This layer's mean shift is negative from the blank and positive from the stack with no layer, so the calculation doesn't show which way it moves a threshold.", "threshold_shift_of_all_cells_V": {"mean": -0.116, "standard_error": 0.074, "cells": 128, "mean_from_the_stack_with_no_layer": 0.149}, "r2SCAN": {"vacuum_step_hafnia_less_silica_eV": -1.057, "slab_gap_eV": 4.054, "highest_filled_state_shares": {"O": 0.96, "Si": 0.0, "Hf": 0.04, "Ta": 0.0, "Dy": 0.0}, "lowest_empty_state_shares": {"O": 0.34, "Si": 0.0, "Hf": 0.06, "Ta": 0.59, "Dy": 0.01}, "threshold_shift_V": -0.603, "largest_force_left_eV_per_angstrom": 0.118, "dopants": {"Dy": {"effective_coordination_number": 4.68, "oxygen_bond_angstrom": 2.221, "share_of_its_oxygens_on_Si": 0.47, "share_of_its_oxygens_on_Hf": 0.37}, "Ta": {"effective_coordination_number": 4.92, "oxygen_bond_angstrom": 1.945, "share_of_its_oxygens_on_Si": 0.06, "share_of_its_oxygens_on_Hf": 0.61}}, "Si_O_Si_bridges": 44, "oxygens_on_one_Si": 8, "O_O_bonds": 0}, "structure_from_the_learned_potentials": {"cell_angstrom": [10.5, 10.5, 30.0], "elements": "O O O O O O Si O O O O Si O Si O O O O O O Si Si O O O Si O O Si Si O O Si O O O Si Si O O O Si O Si O Si O O O O O Si Si Si O O Si Si O Si O Si O Si O O O Si O O O Si O Hf Hf O O Hf O Hf Hf O O Hf O O Hf O O O O O Hf Hf Hf O O O O O O Hf O Hf O O O Hf O Hf O Hf Hf Hf O O Hf O O O O O O Hf O O O O O O O O Hf O O O Hf Hf O O Hf Hf O O O O O Ta Dy O O Dy O O O Ta Ta O Ta O O O O O Dy Dy O O", "tags": "011100101001001010101011100101000010110010110100011001110010010011011101122211221122222221111111222122221222111221111121211112221121122121222111111111111111111111111111", "positions_angstrom": [[5.513, 0.102, 5.785], [9.986, 0.702, 10.259], [0.035, 6.563, 12.364], [6.226, 7.174, 10.632], [1.048, 9.253, 6.548], [4.401, 6.578, 8.673], [4.328, 3.321, 9.876], [0.268, 1.223, 5.744], [1.724, 2.629, 14.098], [9.171, 1.807, 7.73], [7.974, 6.078, 5.615], [1.315, 3.599, 12.884], [6.774, 4.021, 6.594], [9.333, 6.546, 8.357], [5.42, 0.428, 12.692], [2.059, 8.61, 8.862], [9.835, 9.11, 11.911], [5.366, 3.629, 8.675], [9.247, 6.433, 9.934], [2.837, 3.448, 9.235], [5.106, 7.727, 9.613], [8.251, 4.642, 6.394], [4.577, 4.39, 11.077], [6.756, 5.236, 12.188], [0.563, 9.769, 19.035], [6.03, 10.327, 8.799], [4.247, 4.987, 6.631], [6.474, 0.359, 10.264], [10.263, 1.562, 8.882], [2.494, 8.691, 10.408], [8.074, 7.434, 7.802], [4.642, 2.486, 6.376], [9.298, 1.867, 6.11], [9.106, 3.44, 5.672], [0.35, 0.784, 12.848], [2.879, 0.58, 6.284], [5.712, 1.28, 11.403], [1.477, 6.082, 11.793], [4.71, 0.629, 8.258], [7.489, 8.835, 5.689], [9.678, 9.514, 16.888], [4.408, 0.924, 6.668], [2.258, 7.364, 11.327], [0.696, 1.333, 14.333], [7.22, 0.104, 7.745], [5.599, 4.028, 12.322], [5.75, 8.758, 8.562], [9.016, 5.047, 7.783], [2.831, 7.26, 6.728], [10.194, 3.857, 12.907], [1.716, 9.929, 11.073], [1.318, 0.357, 6.664], [1.547, 7.996, 7.454], [1.496, 3.606, 10.096], [2.097, 5.059, 12.898], [1.102, 5.144, 10.502], [7.268, 7.373, 6.369], [4.265, 6.544, 7.051], [8.2, 7.202, 12.531], [5.257, 3.793, 7.063], [1.049, 0.831, 8.201], [6.605, 6.902, 12.19], [5.643, 7.14, 6.409], [7.098, 10.354, 6.133], [1.729, 2.85, 11.504], [4.105, 8.713, 10.452], [0.276, 7.023, 7.737], [0.216, 10.411, 11.504], [5.663, 7.599, 13.211], [0.163, 3.065, 9.385], [8.124, 0.929, 5.472], [9.678, 7.877, 12.953], [5.32, 6.258, 16.004], [0.445, 1.913, 24.098], [0.445, 7.168, 24.096], [5.698, 3.066, 24.519], [9.144, 10.149, 20.918], [5.586, 3.364, 18.995], [9.199, 8.317, 24.521], [9.196, 9.753, 22.992], [0.407, 0.721, 20.414], [9.156, 5.087, 20.613], [2.19, 8.315, 24.522], [7.445, 7.169, 24.101], [7.445, 0.664, 22.511], [3.944, 0.663, 22.509], [2.195, 4.502, 22.999], [5.696, 8.317, 24.528], [9.196, 5.875, 24.469], [5.638, 4.68, 20.751], [8.855, 4.002, 17.015], [7.583, 7.721, 19.321], [2.165, 8.555, 19.325], [9.53, 3.871, 15.102], [7.509, 0.836, 20.287], [2.708, 6.38, 16.102], [7.449, 3.39, 22.704], [3.945, 5.915, 22.514], [0.448, 5.906, 22.516], [5.483, 7.202, 20.691], [0.447, 3.38, 22.707], [3.945, 7.166, 24.1], [5.692, 0.626, 24.466], [2.194, 9.75, 22.991], [3.99, 2.055, 18.627], [0.445, 8.63, 22.698], [2.198, 5.873, 24.471], [5.697, 4.506, 22.995], [4.867, 3.985, 13.712], [3.906, 0.86, 20.37], [5.65, 1.947, 20.53], [5.695, 9.754, 22.997], [9.199, 4.504, 22.998], [7.247, 6.16, 20.405], [0.707, 6.976, 18.71], [7.399, 2.394, 18.853], [8.982, 3.664, 18.979], [5.809, 10.006, 20.886], [2.193, 3.062, 24.527], [4.017, 8.931, 15.397], [3.946, 3.388, 22.71], [2.447, 3.342, 16.764], [2.237, 4.665, 20.914], [3.866, 5.929, 20.381], [5.675, 3.842, 16.935], [9.194, 0.623, 24.465], [3.946, 8.637, 22.712], [0.445, 0.656, 22.513], [2.237, 7.156, 20.749], [7.326, 9.613, 15.554], [7.444, 5.916, 22.517], [9.883, 1.886, 15.066], [5.666, 8.7, 19.352], [9.196, 3.065, 24.524], [5.693, 5.875, 24.469], [10.103, 8.071, 14.445], [7.446, 1.92, 24.094], [0.67, 5.78, 20.299], [7.444, 8.637, 22.71], [2.194, 0.621, 24.463], [3.944, 1.916, 24.095], [7.119, 5.264, 16.553], [2.184, 9.946, 20.926], [7.232, 4.983, 18.749], [6.485, 2.704, 11.848], [3.896, 9.804, 19.084], [1.41, 0.28, 15.316], [7.79, 8.861, 17.143], [0.38, 7.055, 16.33], [2.0, 8.848, 17.167], [0.967, 1.523, 18.003], [5.649, 9.472, 14.185], [8.31, 7.045, 16.737], [5.866, 8.356, 17.345], [4.424, 1.874, 10.592], [2.292, 3.133, 18.551], [4.057, 7.574, 16.62], [7.247, 10.13, 18.636], [0.819, 10.359, 17.103], [7.811, 4.77, 14.771], [0.576, 4.144, 18.958], [3.865, 7.329, 18.657], [2.116, 1.946, 20.295], [0.328, 5.209, 15.384], [3.923, 4.461, 15.601], [8.972, 5.142, 11.52], [9.418, 2.084, 20.195], [3.712, 4.546, 18.864]]}, "structure_after_r2SCAN": {"cell_angstrom": [10.5, 10.5, 30.0], "elements": "O O O O O O Si O O O O Si O Si O O O O O O Si Si O O O Si O O Si Si O O Si O O O Si Si O O O Si O Si O Si O O O O O Si Si Si O O Si Si O Si O Si O Si O O O Si O O O Si O Hf Hf O O Hf O Hf Hf O O Hf O O Hf O O O O O Hf Hf Hf O O O O O O Hf O Hf O O O Hf O Hf O Hf Hf Hf O O Hf O O O O O O Hf O O O O O O O O Hf O O O Hf Hf O O Hf Hf O O O O O Ta Dy O O Dy O O O Ta Ta O Ta O O O O O Dy Dy O O", "tags": "011100101001001010101011100101000010110010110100011001110010010011011101122211221122222221111111222122221222111221111121211112221121122121222111111111111111111111111111", "positions_angstrom": [[5.513, 0.102, 5.785], [9.937, 0.699, 10.233], [-0.055, 6.546, 12.311], [6.185, 7.179, 10.63], [1.048, 9.253, 6.548], [4.401, 6.578, 8.673], [4.318, 3.324, 9.872], [0.268, 1.223, 5.744], [1.581, 2.623, 14.079], [9.171, 1.807, 7.73], [7.974, 6.078, 5.615], [1.179, 3.595, 12.862], [6.774, 4.021, 6.594], [9.333, 6.546, 8.357], [5.326, 0.428, 12.671], [2.059, 8.61, 8.862], [9.787, 9.083, 11.843], [5.366, 3.629, 8.675], [9.236, 6.433, 9.928], [2.837, 3.448, 9.235], [5.08, 7.74, 9.609], [8.251, 4.642, 6.394], [4.53, 4.395, 11.069], [6.66, 5.242, 12.187], [0.258, 9.736, 18.931], [6.03, 10.327, 8.799], [4.247, 4.987, 6.631], [6.452, 0.371, 10.266], [10.263, 1.562, 8.882], [2.46, 8.697, 10.419], [8.074, 7.434, 7.802], [4.642, 2.486, 6.376], [9.298, 1.867, 6.11], [9.106, 3.44, 5.672], [0.246, 0.787, 12.806], [2.879, 0.58, 6.284], [5.666, 1.283, 11.399], [1.408, 6.088, 11.775], [4.71, 0.629, 8.258], [7.489, 8.835, 5.689], [9.376, 9.424, 16.801], [4.408, 0.924, 6.668], [2.196, 7.388, 11.357], [0.56, 1.318, 14.304], [7.22, 0.104, 7.745], [5.52, 4.022, 12.338], [5.75, 8.758, 8.562], [9.016, 5.047, 7.783], [2.831, 7.26, 6.728], [10.057, 3.833, 12.84], [1.67, 9.941, 11.06], [1.318, 0.357, 6.664], [1.547, 7.996, 7.454], [1.488, 3.623, 10.082], [1.967, 5.053, 12.908], [1.125, 5.17, 10.455], [7.268, 7.373, 6.369], [4.265, 6.544, 7.051], [8.125, 7.177, 12.49], [5.257, 3.793, 7.063], [1.049, 0.831, 8.201], [6.525, 6.905, 12.194], [5.643, 7.14, 6.409], [7.098, 10.354, 6.133], [1.666, 2.868, 11.496], [4.072, 8.713, 10.453], [0.276, 7.023, 7.737], [0.16, 10.4, 11.475], [5.571, 7.597, 13.205], [0.167, 3.066, 9.36], [8.124, 0.929, 5.472], [9.593, 7.862, 12.891], [4.995, 6.176, 15.956], [0.108, 1.872, 23.998], [0.108, 7.127, 23.997], [5.36, 3.025, 24.42], [8.816, 10.094, 20.813], [5.262, 3.306, 18.893], [8.862, 8.277, 24.421], [8.859, 9.712, 22.893], [0.072, 0.672, 20.323], [8.816, 5.042, 20.524], [1.853, 8.275, 24.423], [7.108, 7.128, 24.002], [7.107, 0.623, 22.412], [3.607, 0.623, 22.41], [1.858, 4.461, 22.9], [5.358, 8.276, 24.429], [8.858, 5.834, 24.37], [5.315, 4.643, 20.643], [8.547, 3.912, 16.93], [7.234, 7.642, 19.16], [1.843, 8.506, 19.234], [9.259, 3.809, 15.043], [7.179, 0.784, 20.192], [2.384, 6.298, 16.038], [7.111, 3.349, 22.605], [3.608, 5.874, 22.415], [0.111, 5.866, 22.417], [5.16, 7.164, 20.581], [0.11, 3.34, 22.608], [3.607, 7.125, 24.001], [5.355, 0.585, 24.367], [1.857, 9.71, 22.892], [3.653, 2.015, 18.551], [0.108, 8.59, 22.598], [1.861, 5.832, 24.371], [5.36, 4.465, 22.896], [4.732, 3.953, 13.694], [3.572, 0.813, 20.274], [5.315, 1.904, 20.434], [5.358, 9.713, 22.898], [8.862, 4.463, 22.899], [6.907, 6.102, 20.294], [0.374, 6.941, 18.631], [7.071, 2.335, 18.764], [8.651, 3.613, 18.896], [5.478, 9.961, 20.78], [1.856, 3.022, 24.428], [3.66, 8.792, 15.218], [3.608, 3.348, 22.611], [2.126, 3.29, 16.696], [1.907, 4.616, 20.804], [3.54, 5.891, 20.282], [5.359, 3.754, 16.829], [8.857, 0.582, 24.365], [3.609, 8.596, 22.612], [0.107, 0.616, 22.414], [1.911, 7.109, 20.657], [7.071, 9.562, 15.481], [7.107, 5.875, 22.417], [9.722, 1.838, 15.013], [5.335, 8.66, 19.238], [8.858, 3.024, 24.425], [5.356, 5.834, 24.37], [9.97, 8.052, 14.394], [7.108, 1.879, 23.994], [0.337, 5.732, 20.212], [7.107, 8.597, 22.611], [1.857, 0.58, 24.364], [3.607, 1.875, 23.996], [6.805, 5.175, 16.44], [1.852, 9.898, 20.828], [6.906, 4.918, 18.639], [6.425, 2.707, 11.857], [3.569, 9.769, 18.982], [1.251, 0.244, 15.272], [7.481, 8.776, 17.069], [0.118, 7.014, 16.28], [1.691, 8.796, 17.08], [0.616, 1.493, 17.904], [5.378, 9.466, 14.178], [7.974, 6.968, 16.628], [5.516, 8.362, 17.21], [4.391, 1.874, 10.575], [1.961, 3.097, 18.48], [3.725, 7.512, 16.516], [6.93, 10.066, 18.55], [0.498, 10.32, 17.01], [7.534, 4.679, 14.678], [0.237, 4.108, 18.873], [3.543, 7.288, 18.563], [1.774, 1.897, 20.198], [0.024, 5.163, 15.32], [3.617, 4.389, 15.528], [8.854, 5.134, 11.498], [9.086, 2.034, 20.107], [3.387, 4.513, 18.762]]}, "notes_on_the_results": {"known_limit": "Where our DFT code holds a lanthanide's 4f shell in the core, it uses pslibrary's PAW files with an added f projector. That projector was set by agreement with VASP, so a repeat in VASP isn't wholly independent. "}, "run_times": ["melt and quench of 2 cells with the learned potential PET-MAD, 64 runs (168 atoms): 2,017 to 6,355 s each on 4 vCPUs (AMD EPYC, Intel Xeon).", "r²SCAN relaxation in our DFT code, 128 runs (168 atoms): 111 to 1,017 s each on 16 vCPUs (AMD EPYC, Intel Xeon).", "HSE06 single point in our DFT code, 4 runs (168 atoms): 610 to 1,222 s each on 16 vCPUs (AMD EPYC, Intel Xeon)."]}